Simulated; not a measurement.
{"film": "Ru", "face": "Ru(0001)", "precursor": "RuO4", "co_reactants": ["CH3CH(CH3)OH"], "about": "A calculated cycle of thermal atomic layer deposition (ALD), in growth on one face of the film itself, so it says nothing of nucleation on another material. Its values are calculated, and use a measurement only where they say so. The precursor and the process may never have been tried, and volatility wasn't calculated. * marks an adsorbed species, (g) a gas and (s) a solid. Formulas show which atoms are joined, and no multiple bonds.", "caveat": "In rev-vdW-DF2's tests of this slab with Cl, CO and an adatom, a finer k-mesh than the energies' moved an energy of adsorption by up to 0.01 eV (0.5%), a wider cell (where the site was the same) by 0.01 eV (0.6%), and more held layers by 0.07 eV (3.3%), where the percentages are of those energies' mean size.", "series": ["Thermal ALD on Ru(0001) with CH3CH(CH3)OH, in which the metal's precursor changes", "Thermal ALD on Ru(0001) from RuO4, in which the co-reactant changes", "Thermal ALD from RuO4 and CH3CH(CH3)OH, in which the film or its face changes"], "conditions": "RuO4 at 10 Pa for 2 s, then CH3CH(CH3)OH at 100 Pa for 10 s, each followed by 5 s in vacuum.", "method": {"slab": "The slab was cut from the crystal at rev-vdW-DF2's lattice (a = 2.711, c = 4.276 Å), and is 6.4 Å thick, with its lowest 50% of atoms held.", "dft": "Plane-wave PAW DFT in our DFT code. Each adsorbed fragment and each step was calculated alone on a slab about 11 to 14 Å wide. Learned potentials proposed poses and paths, and rev-vdW-DF2 gave the structures and the adsorbates' harmonic vibrations. r²SCAN+rVV10, optB88-vdW and RPBE are single points on those. optB88-vdW is close kin to rev-vdW-DF2, so their agreement shows little. RPBE has no dispersion, and can leave a molecule unbound on those structures, which acts as a false barrier to its landing, so its kinetics means little for bulky precursors.", "network": "The steps were listed by rule: the loss of each ligand, the scissions of small fragments, chosen transfers of H and of ligands, and the ways to volatile products. A step outside that list may be faster. A metal complex or silane that any of our cycles doses is taken only in the pose in which it lands, even where a step makes it on the face. Some have a form that is lower by 0.2 to about 2 eV, so such a step can be far too slow. A larger ligand breaks down only by the one or two routes that a rough search with the learned potential PET-MAD found easiest, and takes H in one order. That choice matters: for one Ru precursor, adding other cycles' carbon fragments cut the growth 7 to 600 times, and the precursor's own deposition thousands of times.", "rates": "Harmonic transition-state theory, on the adsorbates' own modes less a saddle's lowest, with those under 50 cm⁻¹ raised to that, and ideal gases with their full entropy. There's no tunnelling, and equivalent paths count once. Diffusion and a molecule's landing in its adsorbed state are assumed to have no barrier. An atom joins or leaves a solid, with no barrier, as a bare adatom. On a flat face a lone one usually lies well above the solid, so the last ligand may leave more easily at a real step or island. A metal atom can also do so with one of the face's O, as at a kink, and in a further run with one halogen. Either can give etching, which may or may not be real. Where DFT's layers of a compound film's own elements, or of Al or Zn, gather into islands, atoms also pass straight between those and the solids, which can speed etching as well as growth, though a step's values are a lone adatom's. Other atoms first have to leave theirs.", "simulation": "Our own mean-field rate equations, with 15 sites a nm² and nothing fitted to measurements, ran from the clean face for up to 100 cycles. Residues can go on building up for thousands, so even a growth that isn't marked as still changing may later fall, or stop. By-products never return, one with a metal, Si or B but no C or H leaves no faster than its vapour pressure in that functional allows (where it isn't also a reactant, and the calculated solids and 100 Pa of O2 can make it up; RPBE's is often many powers of ten above the others', and can give false etching), and the face keeps its structure. In a cycle, residues stay on top and block the face, and a solid that their chemical potentials favour is only noted. The precursor was also run by itself, on the steps that all its cycles on this face share, and once more with its metal's carbides, nitrides, oxides and phosphides free to grow and one atomic layer of the film within reach. Any carbon of its own can also become graphite, with no barrier, in a third such run, and in no other. In those three its own O, and its N except on a nitride, are crowded as its other fragments are. No other solid has a surface of its own, so the model can miss the growth of an oxide that ends a real window. The cycles ended sooner only where they repeated exactly, or were very slow to integrate. Any others are marked as still changing if their deposit varied by over 5% plus 0.005 atoms a nm² in the last 30, unless they swing. A swing's mean can depend on the time steps. Bare foreign adatoms that are under 1e-20 a site name no solid, unless the face also holds islands of them, or bare carbon chains.", "crowding": "A fragment's binding weakens as in DFT's layers of it, or of one with the same two or more atoms other than H, and steeply beyond the densest, which a small cell can make too sharp for a large ligand. Any other, and NH3, is raised by the layer's spreading pressure times its van der Waals footprint, and if it's volatile by at most its binding. Any attraction in DFT's layers is left out, unless single atoms gather into islands. A gas with a calculated vapour pressure counts as volatile above 1e-4 Pa, a sharp switch that can itself start or stop the growth. Only this cycle's own layers lend their curves, so another cycle on this face may crowd the same fragment differently. A molecule that may lie on top of the layer takes almost no room, so one that evaporates slowly can pile up past a layer. A metal complex's saddle is raised as its reactants are, and any other by the mean of its two sides. There are no hydrogen bonds between unlike species, so NH3 and H2O are hindered too much. In 5678 of our rev-vdW-DF2 calculations of a fragment or a saddle in a layer of another, made after this rule was chosen, the mean rise was 0.52 eV, and 0.80 eV by this rule, whose mean error was 0.50 eV (77% of the rises' mean size). 40% of those layers were of O, CO, Cl or F, and 75% on pure metals. A full layer can jam, since a step's products need their whole size in it, which can give a false lack of growth. Growth can be very sensitive to those sizes: making one residue 7% smaller cut one cycle's a hundredfold, and giving fragments that differ only in H their own sizes, in place of one, moved some onsets by over 200 K, in several functionals alike. The model also assumes that H crowds only H, that bare metal atoms crowd only each other, that a co-reactant's own O, N, halogen, Si, B, Al or Zn species crowd only each other (but for O beside a halide or oxide precursor), and that all the rest crowd each other. In DFT's layers those groups do crowd each other. The assumption stands in for a real layer's defects and for reactions on top of it, so the groups' amounts can add up to more than a real face holds. One further run has a single group. Where a layer was calculated in two cells, and its lone fragment binds more strongly in the wider one than in the narrower, that gain is left out, as is any smaller repulsion."}, "checks_against_measurements": ["This model missed our pass mark against published processes (70% of each outcome right, and temperatures within 50 K, better than guessing their median and 75% in order). So did an earlier version, whose cases guided its changes. It ran at its own doses, on flat faces, and is fitted to no case, but wasn't built blind to any. Growth counted, self-limited or not, at any temperature that the paper tried, unless one foreign solid stayed favoured. The figures are rev-vdW-DF2's. Its new cases are too few for a pass. Of 6 processes that grew the metal, it grew it in 3, but all of those are just old cases with one more dose. In 6 that grew an oxide or a nitride, it grew no metal, but nothing else either. For 7 precursors, its temperatures of decomposition were a mean 219 K from the published ones (42% of the absolute temperature; +162 K with its sign), or 120 K (23%; +40 K) if their carbon can become graphite, against 85 K for guessing their median. Many of the published ones are only upper bounds, and one is disputed. On the old cases, which are no test of the changes, it grew the metal in 19 of the 24 that did (RPBE in 4, and rev-vdW-DF2 in 2 if every adsorbate crowds every other), and wrongly in 3 of the 11 that didn't. It was off by 78 K (16%; +58 K) in 18 lowest reported temperatures of growth, against 47 K for guessing, and by 267 K (50%; +255 K) in 8 of decomposition, or 126 K (24%; +37 K) with graphite, against 86 K. Temperatures outside 50 to 650 °C count as those ends, and without graphite 9 of the 15 precursors didn't decompose below 650 °C. Most of the processes that grew the metal burn the ligands of Ru, Rh or Ir, and none confirms the model's growth from a chloride, or of a silicide or an aluminide.", "Against the tabulated enthalpies of 26 whole reactions of 12 precursors (halides, carbonyls and RuO₄), for each molecule of precursor, the mean absolute error was 1.57 eV (47% of the mean size) in rev-vdW-DF2, 1.59 (47%) in r²SCAN+rVV10, 1.94 (57%) in optB88-vdW and 1.76 (52%) in RPBE. Every one was too far uphill in every method, so the methods' spread doesn't show this error. VASP repeated three of them in all but RPBE, and was a further 0.05 to 0.36 eV uphill (2% to 13% of the error). In rev-vdW-DF2, 93 differences between them of over 0.3 eV (5.1 on average) were 15% off, and 95% had the right sign. So rev-vdW-DF2 missed our pass mark (0.5 eV and 15%). For 3 that burn two precursors' ligands, the mean absolute error was 5.53 eV (8.9% of the mean size) in rev-vdW-DF2, 4.46 (7.1%) in r²SCAN+rVV10, 5.67 (9.1%) in optB88-vdW and 4.88 (7.8%) in RPBE. So rev-vdW-DF2 missed our pass mark (the same).", "Against 15 barriers of small molecules on Ru, Rh, Ir and NiAl, derived from measurements (three are those of functionals that match molecular beams, one of them RPBE), the mean absolute error was 0.41 eV (46% of the mean size) in rev-vdW-DF2, 0.50 (55%) in r²SCAN+rVV10, 0.35 (39%) in optB88-vdW and 0.16 (18%) in RPBE. On average rev-vdW-DF2 put the 7 from the gas 0.56 eV (77%) too low, the 5 splittings on the surface 0.29 eV (31%) too low and the 3 recombinations 0.28 eV (22%) too high. In rev-vdW-DF2, 29 differences between them of over 0.2 eV (0.87 on average) were 58% off, and 86% had the right sign. So rev-vdW-DF2 missed our pass mark (0.2 eV and 25%, with differences under 50% off and 85% right in sign). RPBE met it. Trends between faces are barely tested. No measured case had a halogen, a precursor or a large ligand, or was on Mo or a silicide.", "Against 9 binding energies of H, O and small molecules on Ru, Rh and Ir, derived from measurements, the mean absolute error was 0.33 eV (29% of the mean size) in rev-vdW-DF2, 0.49 (43%) in r²SCAN+rVV10, 0.33 (29%) in optB88-vdW and 0.29 (25%) in RPBE. In rev-vdW-DF2, all of them were too strong. RPBE's error is mostly that of NH₃ and two alkanes, which it binds too weakly or not at all. In rev-vdW-DF2, 7 differences between them of over 0.2 eV (0.61 on average) were 25% off, and 100% had the right sign. So rev-vdW-DF2 missed our pass mark (0.2 eV and 25%, with differences under 50% off and 85% right in sign). Trends between faces are barely tested. No measured case had a halogen, a precursor or a large ligand, or was on Mo or a compound."], "this_network": {"fragments": 62, "steps": {"with a saddle": 114, "with no saddle on their lowest proposed path": 4}, "layers": 10}, "how_steps_are_given": "Each functional's list is the reaction energy and the barrier (electronic, in eV), and log10 of the rate constant per second at 200, 300 and 400 °C. All are for the bare face, and count from reactants that lie apart, so crowding changes them. A rate is the constant times each reactant's coverage, and a landing's is for one site at its dose's pressure. The bonds and the prefactor are rev-vdW-DF2's, and the prefactor goes with the electronic barrier at 300 °C. The lists of fastest steps rank only scissions, chosen transfers and desorption, and not additions or most other reverse steps, which may be faster.", "cycle": {"simulation": "rev-vdW-DF2's at 400 °C", "outcome": "no growth of Ru, with solid RuO2 favoured", "route": "A closed route for one unit of film, which doesn't run at any useful rate. It's pieced together from the commonest steps in any of that simulation's cycles, with a preference for taking up a co-reactant and for ordinary by-products.", "net": {"reaction": "RuO4(g) + 4 CH3CH(CH3)OH(g) → Ru(s) + 4 CH3C(CH3)O(g) + 4 H2O(g)", "electronic energy, and free energy at 200, 300 and 400 °C with each gas at 1 bar, in eV": {"rev-vdW-DF2": [-3.47, -6.28, -6.81, -7.34], "r²SCAN+rVV10": [-3.76, -6.57, -7.1, -7.63], "optB88-vdW": [-3.33, -6.13, -6.66, -7.2], "RPBE": [-3.63, -6.43, -6.96, -7.5]}, "agreement": "The functionals agree on the sign at 300 °C, where they differ by up to 0.44 eV, or 6% of its mean size.", "by_other_methods": {"about": "Enthalpy at 298 K, partly from measurement. The gases and the solid's free atoms are in each method, in Gaussians, with rev-vdW-DF2's vibrations. The atoms condense by their elements' measured enthalpies of sublimation (CRC Handbook, 2000), and a compound forms from its elements in rev-vdW-DF2. It has no spin–orbit coupling, whose lowering of a heavy atom would put deposition further downhill. No rate or simulation uses it. Against the tabulated enthalpies of 12 reductions of gaseous halides and oxides by H₂, the mean absolute error was 0.46 eV (20% of the mean size) in ωB97M-V, 0.55 (23%) in ωB97M(2) and 0.35 (15%) in CCSD(T). So ωB97M-V missed our pass mark (0.5 eV and 15%). On the 26 reactions by which the slabs' methods were checked, the mean absolute error was 0.72 eV (21% of the mean size) in ωB97M-V, 0.85 (25%) in ωB97M(2) and 0.32 (9.4%) in CCSD(T). On the 3 that burn ligands, the mean absolute error was 1.68 eV (2.7% of the mean size) in ωB97M-V, 1.68 (2.7%) in ωB97M(2) and 0.32 (2.1%) in CCSD(T) (on the 1 that gave a value). No scored case had Rh or Ir.", "enthalpy_at_25_°C_eV": {"CCSD(T)": -5.51, "ωB97M-V": -7.29, "ωB97M(2)": -4.87}}}, "doses": [{"dose": "RuO4", "sum": "RuO4(g) → Ru(s) + 4 O*", "steps": [{"step": "RuO4(g) → RuO4*", "rev-vdW-DF2": [-4.7, 0.0, 3.8, 3.8, 3.7], "r²SCAN+rVV10": [-5.44, 0.0, 3.8, 3.8, 3.7], "optB88-vdW": [-4.7, 0.0, 3.8, 3.8, 3.7], "RPBE": [-2.85, 0.0, 3.8, 3.8, 3.7]}, {"step": "RuO4* → RuO3* + O*, with no saddle by assumption", "note": "Many starts of RuO4* fell apart as they relaxed on the learned potential PET-MAD, so the simulation lets it split and rejoin with no saddle, beside any path that has one. DFT didn't test that.", "reaction_energy_eV": {"rev-vdW-DF2": -1.22, "r²SCAN+rVV10": -1.35, "optB88-vdW": -1.2, "RPBE": -1.35}}, {"step": "RuO3* → RuO2* + O*", "rev-vdW-DF2": [-0.76, 0.35, 9.2, 9.8, 10.3], "r²SCAN+rVV10": [-0.84, 0.37, 9.0, 9.7, 10.1], "optB88-vdW": [-0.76, 0.34, 9.2, 9.9, 10.3], "RPBE": [-0.4, 0.48, 7.8, 8.7, 9.3], "bonds_at_the_saddle": "Ru–O 2.14 Å", "log10_prefactor": 12.9}, {"step": "RuO2* → RuO* + O*", "rev-vdW-DF2": [-0.41, 0.2, 10.8, 11.2, 11.4], "r²SCAN+rVV10": [-0.41, 0.19, 10.9, 11.3, 11.5], "optB88-vdW": [-0.41, 0.2, 10.8, 11.2, 11.5], "RPBE": [-0.72, 0.21, 10.7, 11.1, 11.4], "bonds_at_the_saddle": "Ru–O 2.40 Å", "log10_prefactor": 13.0}, {"step": "RuO* → Ru(s) + O*, as at a kink, with no saddle by assumption", "reaction_energy_eV": {"rev-vdW-DF2": -1.85, "r²SCAN+rVV10": -2.03, "optB88-vdW": -1.77, "RPBE": -1.39}}]}, {"dose": "CH3CH(CH3)OH", "sum": "4 CH3CH(CH3)OH(g) + 4 O* → 4 CH3C(CH3)O(g) + 4 H2O(g)", "steps": [{"step": "CH3CH(CH3)OH(g) → CH3CH(CH3)OH*", "times": "4", "rev-vdW-DF2": [-0.91, 0.0, 5.0, 5.0, 4.9], "r²SCAN+rVV10": [-1.1, 0.0, 5.0, 5.0, 4.9], "optB88-vdW": [-0.97, 0.0, 5.0, 5.0, 4.9], "RPBE": [-0.02, 0.0, 1.2, 1.4, 1.5]}, {"step": "CH3CH(CH3)OH* → CH3CH(CH3)O* + H*", "times": "4", "rev-vdW-DF2": [-0.79, 0.7, 7.7, 8.6, 9.2], "r²SCAN+rVV10": [-0.89, 0.75, 7.1, 8.1, 8.8], "optB88-vdW": [-0.75, 0.75, 7.1, 8.1, 8.8], "RPBE": [-0.51, 0.87, 5.8, 7.1, 7.9], "bonds_at_the_saddle": "O–H 1.43 Å", "log10_prefactor": 14.7}, {"step": "CH3CH(CH3)O* → CH3C(CH3)O* + H*", "times": "4", "rev-vdW-DF2": [0.11, 0.77, 6.4, 7.6, 8.4], "r²SCAN+rVV10": [0.09, 0.79, 6.2, 7.4, 8.3], "optB88-vdW": [0.22, 0.86, 5.4, 6.8, 7.7], "RPBE": [0.39, 0.96, 4.4, 5.9, 7.0], "bonds_at_the_saddle": "C–H 1.60 Å", "log10_prefactor": 14.3}, {"step": "CH3C(CH3)O* → CH3C(CH3)O(g)", "times": "4", "rev-vdW-DF2": [1.09, 1.09, 7.0, 8.9, 10.3], "r²SCAN+rVV10": [1.31, 1.31, 4.6, 7.0, 8.6], "optB88-vdW": [1.08, 1.08, 7.1, 9.0, 10.3], "RPBE": [-0.22, 0.0, 13.0, 13.1, 13.1], "log10_prefactor": 18.5}, {"step": "H* + O* → OH*", "times": "8", "rev-vdW-DF2": [0.73, 1.64, -3.7, -0.7, 1.5], "r²SCAN+rVV10": [0.81, 1.77, -5.1, -1.8, 0.5], "optB88-vdW": [0.7, 1.64, -3.7, -0.7, 1.5], "RPBE": [0.67, 1.62, -3.5, -0.5, 1.6], "bonds_at_the_saddle": "O–H 1.33 Å", "log10_prefactor": 13.8}, {"step": "2 OH* → H2O* + O*", "times": "4", "rev-vdW-DF2": [-0.2, 0.33, 9.9, 10.3, 10.6], "r²SCAN+rVV10": [-0.18, 0.43, 8.9, 9.5, 10.0], "optB88-vdW": [-0.21, 0.33, 9.9, 10.4, 10.7], "RPBE": [-0.39, 0.18, 11.5, 11.7, 11.8], "bonds_at_the_saddle": "O–H 1.30 Å, H–O 1.16 Å", "log10_prefactor": 13.3}, {"step": "H2O* → H2O(g)", "times": "4", "rev-vdW-DF2": [0.61, 0.61, 9.0, 9.9, 10.6], "r²SCAN+rVV10": [0.74, 0.74, 7.6, 8.8, 9.6], "optB88-vdW": [0.61, 0.61, 9.0, 10.0, 10.6], "RPBE": [0.17, 0.17, 13.0, 13.1, 13.1], "log10_prefactor": 15.3}]}]}, "competing_reactions": {"fastest_steps_of_each_reactant_and_ligand": {"RuO4*": [{"step": "RuO4* → RuO3* + O*, with no saddle by assumption", "values": "as above"}, {"step": "RuO4* → RuO3* + O*", "note": "In DFT further bonds parted beyond its top.", "rev-vdW-DF2": [-1.22, 0.13, 10.3, 10.6, 10.7], "r²SCAN+rVV10": [-1.35, 0.08, 10.8, 11.0, 11.1], "optB88-vdW": [-1.2, 0.14, 10.1, 10.4, 10.6], "RPBE": [-1.35, 0.22, 9.3, 9.7, 10.0], "bonds_at_the_saddle": "Ru–O 2.11 Å", "log10_prefactor": 11.7}, {"step": "RuO4* → RuO4(g)", "rev-vdW-DF2": [4.7, 4.7, -33.4, -24.8, -18.8], "r²SCAN+rVV10": [5.44, 5.44, -41.3, -31.3, -24.3], "optB88-vdW": [4.7, 4.7, -33.4, -24.8, -18.8], "RPBE": [2.85, 2.85, -13.8, -8.6, -5.0], "log10_prefactor": 16.5}], "CH3CH(CH3)OH*": [{"step": "CH3CH(CH3)OH* → CH3CH(CH3)OH(g)", "rev-vdW-DF2": [0.91, 0.91, 7.3, 8.9, 9.9], "r²SCAN+rVV10": [1.1, 1.1, 5.3, 7.2, 8.5], "optB88-vdW": [0.97, 0.97, 6.7, 8.4, 9.5], "RPBE": [0.02, 0.02, 13.0, 13.1, 13.1], "log10_prefactor": 16.9}, {"step": "CH3CH(CH3)OH* → CH3CH(CH3)O* + H*", "values": "as above"}, {"step": "CH3CH(CH3)OH* → CH3CH(CH2)OH* + H*", "rev-vdW-DF2": [-0.24, 0.6, 7.2, 8.1, 8.7], "r²SCAN+rVV10": [-0.37, 0.57, 7.5, 8.3, 8.9], "optB88-vdW": [-0.09, 0.71, 6.0, 7.1, 7.9], "RPBE": [0.12, 0.86, 4.4, 5.7, 6.7], "bonds_at_the_saddle": "C–H 1.52 Å", "log10_prefactor": 13.3}]}, "the_precursor_alone": {"about": "One dose and purge of the precursor on the clean face at 400 °C, in rev-vdW-DF2's simulation.", "gases_given_off_less_taken_up_per_nm2": {"RuO4(g)": -3.5, "RuO3(g)": 0.018}, "left_on_each_nm2": {"O*": 14}, "one_of_its_routes": "RuO4(g) → Ru(s) + 4 O*", "steps": [{"step": "RuO4(g) → RuO4*", "values": "as above"}, {"step": "RuO4* → RuO3* + O*, with no saddle by assumption", "values": "as above"}, {"step": "RuO3* → RuO2* + O*", "values": "as above"}, {"step": "RuO2* → RuO* + O*", "values": "as above"}, {"step": "RuO* → Ru(s) + O*, as at a kink, with no saddle by assumption", "values": "as above"}]}, "by_thermodynamics": {"about": "Each reactant's most favourable overall reaction by itself or with the film, whatever its rate, among the calculated solids and this network's gases, by rev-vdW-DF2's free energy at 300 °C.", "RuO4": {"reaction": "Ru(s) + RuO4(g) → 2 RuO2(s)", "electronic energy, and free energy at 200, 300 and 400 °C with each gas at 1 bar, in eV": {"rev-vdW-DF2": [-3.74, -2.61, -2.39, -2.17], "r²SCAN+rVV10": [-4.71, -3.58, -3.36, -3.14], "optB88-vdW": [-4.13, -3.0, -2.77, -2.55], "RPBE": [-1.54, -0.41, -0.18, 0.04]}, "agreement": "The functionals agree on the sign at 300 °C, where they differ by up to 3.18 eV, or 146% of its mean size."}, "CH3CH(CH3)OH": {"reaction": "CH3CH(CH3)OH(g) → 1/2 C(s) + 1/2 CO2(g) + 2 CH4(g)", "electronic energy, and free energy at 200, 300 and 400 °C with each gas at 1 bar, in eV": {"rev-vdW-DF2": [-0.65, -1.7, -1.89, -2.07], "r²SCAN+rVV10": [-0.63, -1.68, -1.87, -2.05], "optB88-vdW": [-0.7, -1.75, -1.94, -2.12], "RPBE": [-0.94, -1.99, -2.18, -2.36]}, "agreement": "The functionals agree on the sign at 300 °C, where they differ by up to 0.31 eV, or 16% of its mean size."}}, "decomposition_in_the_gas": {"method": "Single points in Gaussian bases in our DFT code, on PBE0-D3(BJ) structures, for the single steps that a search with the learned potential OrbMol-v2 found likeliest. Saddles have transition-state theory's rates, and bonds that break without one a ceiling, from rejoining at every collision. The rates are for 10 Pa of the vapour in 100 Pa of N2, and are forward ones alone, so less is lost where the products rejoin. Surfaces, chains and routes of several steps aren't counted, and can be far faster. Against 5 measured rates of silanes' and aluminium alkyls' eliminations at high pressure, the rates were off by a mean factor of 18.1 in ωB97M-V, 19.8 in PBE0-D3(BJ) and 86.0 in r²SCAN-D4. As free-energy barriers, in ωB97M-V, 8 differences between them of over 0.2 eV (0.68 on average) were 29% off, and 100% had the right sign. So ωB97M-V missed our pass mark (tenfold, with differences under 50% off and 85% right in sign). No transition metal's rate was checked, nor the slowing at low pressure. These rates aren't in the simulation.", "RuO4": {"fastest_at_400_°C": "RuO4 → RuO3 + O", "doubts": ["Some of these results are doubtful; see the notes after them."], "log10 of a ceiling on the calculated channels' forward rate per second at 200, 300 and 400 °C": {"ωB97M-V": [-20.2, -14.3, -10.3], "PBE0-D3(BJ)": [-25.2, -18.4, -13.7], "r²SCAN-D4": [-33.4, -25.1, -19.3], "ωB97M(2)": [-27.5, -20.3, -15.3], "CCSD(T)": [-25.0, -18.2, -13.6]}, "notes_on_the_results": {"doubts": ["The total lacks RuO4 → RuO2 + O2, which has no rate but may be faster."]}}, "CH3CH(CH3)OH": {"fastest_at_400_°C": "CH3CH(CH3)OH → CH3CHCH2 + H2O", "log10 of the calculated channels' forward rate per second at 200, 300 and 400 °C": {"ωB97M-V": [-16.1, -10.9, -7.3], "PBE0-D3(BJ)": [-15.7, -10.5, -6.9], "r²SCAN-D4": [-14.0, -9.2, -5.6], "ωB97M(2)": [-16.6, -11.3, -7.6], "CCSD(T)": [-16.9, -11.6, -7.8]}}}}, "simulated_growth": {"about": "Simulated every 25 °C. Growth is the metal's atoms a nm² in the last cycle, and counts from 0.15. It's unlimited, as in chemical vapour deposition, if it's over 30 or if a dose of the precursor by itself still deposits over a quarter as much after 200 to 1,900 s of it, on the shared steps, which lack any traps or routes that this cycle's add. That deposit may then still be changing, by tenfold or more. What one reactant deposits otherwise is named at about that share, and etching is a net loss of the metal. Such rates assume an endless supply of gas. Self-limited growth needn't be saturated, since the cycle may clear the residues that stop a reactant by itself. A window is where growth is self-limited, the metal's share of the deposit is within 9 at.% of the film's, the precursor doesn't go on depositing with its residues, and no foreign solid is named. One is named only if it's favoured at the end of every dose (in unlimited growth, of the precursor's), among the elements and the incomplete set of compounds, nearly all binary, that were calculated. The face also has to hold over one atom a nm² of each of its foreign elements, even if only in whole ligands, so a solid may be favoured within a window too. Of several, the one that gains most for each of its atoms is named, though another may be more stable. All four functionals put every checked deposition from a halide, a carbonyl or RuO4 too far uphill, by about half of its enthalpy's mean size, so a lack of growth, or etching, may be false even where they agree.", "doubt": "RuO3 leaves as fast as its vapour pressure in the model allows at 425 to 650 °C in rev-vdW-DF2; 625 to 650 °C in r²SCAN+rVV10; 450 to 650 °C in optB88-vdW. That rate is an upper bound, and the pressure can be several powers of ten off, so any etching, onset or end of growth there is unsure. Up to 400 °C the film is etched as RuO3 in only some functionals (375 to 400 °C in RPBE), so that may be their error. At 375 °C that gas's vapour pressure is about 1e-7 Pa in rev-vdW-DF2, 1e-12 Pa in r²SCAN+rVV10, 1e-7 Pa in optB88-vdW and 1e4 Pa in RPBE.", "rev-vdW-DF2": {"outcomes": {"50 to 500 °C": "no growth of Ru, with solid RuO2 favoured", "525 to 625 °C": "no growth of Ru", "650 °C": "etching"}, "°C": [100, 150, 200, 250, 300, 350, 400], "Ru in a cycle": [0, 0, 0, 0, 0, 0, 0], "Ru from the precursor alone": [0.013, 0, 0, 0, 0, 0, 0], "at_400_°C_where_the_cycles_give_no_growth": {"left_on_each_nm2": {"O*": 15}}}, "r²SCAN+rVV10": {"outcomes": {"50 to 525 °C": "no growth of Ru, with solid RuO2 favoured", "550 to 650 °C": "unlimited growth, with solid RuO2 favoured; the precursor by itself deposits more if its residues can form RuO2"}, "°C": [100, 150, 200, 250, 300, 350, 400], "Ru in a cycle": [0, 0, 0, 0, 0, 0, 0], "Ru from the precursor alone": [0, 0.0074, 0.016, 0.0093, 0, 0, 0], "at_400_°C_where_the_cycles_give_no_growth": {"left_on_each_nm2": {"O*": 16}, "most_limiting_step": "None was found within a few cycles, but making O2* → O2(g) ten times faster both ways helps later. Over the last 20 of 200 more cycles the mean growth is 0.00039 with that haste, and 0.00024 without. No other step was followed so long."}}, "optB88-vdW": {"outcomes": {"50 to 575 °C": "no growth of Ru, with solid RuO2 favoured", "600 °C": "etching", "625 to 650 °C": "etching; the precursor by itself deposits more if its residues can form RuO2"}, "°C": [100, 150, 200, 250, 300, 350, 400], "Ru in a cycle": [0, 0, 0, 0, 0, 0, 0], "Ru from the precursor alone": [0.0052, 0, 0, 0, 0, 0, 0], "at_400_°C_where_the_cycles_give_no_growth": {"left_on_each_nm2": {"O*": 14}, "most_limiting_step": "None was found within a few cycles, but making O2* → O2(g) ten times faster both ways helps later. Over the last 20 of 200 more cycles the mean growth is 0.00035 with that haste, and 1.9e-05 without. No other step was followed so long."}}, "RPBE": {"outcomes": {"50 to 125 °C": "no growth of Ru", "150 to 325 °C": "no growth of Ru, with solid RuO2 favoured", "350 to 650 °C": "etching"}, "°C": [100, 150, 200, 250, 300, 350, 400], "Ru in a cycle": [0, 0, 0, 0, 0, -0.83, -1.5], "Ru from the precursor alone": [0, 0, 0, 0, 0, -0.19, -1.5], "at_325_°C_where_the_cycles_give_no_growth": {"left_on_each_nm2": {"O*": 13}}}, "rev-vdW-DF2, if every adsorbate crowds every other": {"50 to 500 °C": "no growth of Ru, with solid RuO2 favoured", "525 to 625 °C": "no growth of Ru", "650 °C": "etching"}}, "one_simulated_cycle": {"about": "Cycle 100 of rev-vdW-DF2's simulation at 400 °C, on each nm². Only the largest amounts are given.", "doses": [{"dose": "RuO4", "gases_given_off_less_taken_up": {"RuO3(g)": 0.018, "RuO4(g)": -0.018}, "left_after_its_purge": {"O*": 15}}, {"dose": "CH3CH(CH3)OH", "gases_given_off_less_taken_up": {"O2(g)": 0.0056}, "left_after_its_purge": {"O*": 15}}]}, "simulated_window_up_to_400_°C": {"rev-vdW-DF2": "none", "r²SCAN+rVV10": "none", "optB88-vdW": "none", "RPBE": "none", "agreement": "No functional has one.", "rev-vdW-DF2, if every adsorbate crowds every other": "none"}}